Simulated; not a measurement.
{"formula": "YPd5Al2", "space_group": "I4/mmm", "property": "relaxed structure and formation energy", "method": {"name": "r²SCAN", "program": "dft", "known_error": "On alloys and other crystals with few anions or none in our tests, it missed measured formation enthalpies by 0.05 eV per atom and volumes by 1.5% on average."}, "notes": ["A learned potential took the relaxation's first steps, and DFT finished it. No distortion of lower symmetry was looked for, except any that an order of spins or orbitals brings, so the crystal may be unstable against one.", "The hull is built from a list of measured and predicted phases of these elements, in the same method. Most of those were relaxed by a learned potential and then loosely by DFT, which in a few left the potential's cell as it was.", "In our tests the cohesive energies of 22 transition metals missed by 0.4 eV per atom on average, and a compound carries its elements' errors in proportion.", "The states at the Fermi level are averaged over about 0.1 eV.", "A label such as Pd1 counts that element's sites, in the structure's order.", "The formation energy is relative to hcp Y (ferromagnetic in r²SCAN, unlike the real metal; the moments lower it by about 40 meV per atom), fcc Pd (ferromagnetic in r²SCAN, unlike the real metal; the moments lower it by about 10 meV per atom) and fcc Al.", "Our list of phases has no other structure of this formula, so none was compared."], "values": {"formation_energy_eV_per_atom": -0.958, "energy_above_hull_meV_per_atom": 0, "cohesive_energy_eV_per_atom": 4.93, "band_gap_eV": 0.0, "states_at_fermi_level_per_eV_per_atom": 0.24, "unenhanced_sommerfeld_coefficient_mJ_per_K2_per_mol_of_atoms": 0.56, "density_g_per_cm3": 8.92, "volume_Å3_per_atom": 15.71, "magnetic_order": "none", "dimensions_of_bonding": 3, "is_polar": false, "nearest_neighbours_Å": {"Pd–Al": 2.55, "Y–Pd": 2.91}, "neighbours": {"Y": "12 Pd (4 at 2.91 and 8 at 2.98 Å) [cuboctahedron]", "Pd1": "4 Y at 2.91 Å and 8 Pd at 2.98 Å [cuboctahedron]", "Pd2": "4 Al (2 at 2.55 and 2 at 2.61 Å), 6 Pd (4 at 2.91 and 2 at 2.98 Å) and 2 Y at 2.98 Å", "Al": "8 Pd (4 at 2.55 and 4 at 2.61 Å) and 4 Al at 2.91 Å [distorted cuboctahedron]"}, "shortest_distances_of_other_pairs_Å": {"Y–Al": 3.77}, "lowest_mixture_of_other_formulas": [{"formula": "Y4Pd12Al", "space_group": "Im-3m", "share_of_atoms": 0.531, "formation_energy_eV_per_atom": -0.935, "structure_is_by_analogy": true}, {"formula": "PdAl", "space_group": "P2_13", "share_of_atoms": 0.344, "formation_energy_eV_per_atom": -0.926, "structure_is_from": "the Materials Project"}, {"formula": "Pd5Al3", "space_group": "Pbam", "share_of_atoms": 0.125, "formation_energy_eV_per_atom": -0.853, "structure_is_from": "the Materials Project"}], "energy_above_that_mixture_meV_per_atom": -36}, "structure": {"cell": {"a": 4.111, "c": 14.867}, "sites": [["Y", "2a", 0, 0, 0], ["Pd", "2b", 0, 0, 0.5], ["Pd", "8g", 0, 0.5, 0.1448], ["Al", "4e", 0, 0, 0.2533]], "relaxed_in": "r²SCAN", "before_relaxation": {"source": "a calculated one from the Materials Project", "space_group": "I4/mmm", "cell": {"a": 4.111, "c": 14.89}, "sites": [["Y", "2a", 0, 0, 0], ["Pd", "2b", 0, 0, 0.5], ["Pd", "8g", 0, 0.5, 0.1448], ["Al", "4e", 0, 0, 0.2533]]}}, "notes_on_the_results": {"notes": ["The relaxed crystal is itself among the listed phases, one from the Materials Project, and the Materials Project or the COD lists a sample in its space group.", "No lower state came from starting with parallel spins."]}, "run_times": {"relaxation_and_ground_state": ["r²SCAN single point, 5 runs (8 atoms): from 2 s (243 k-points, light settings) to 12 s (243 k-points, spin-polarised, light settings) on 4 vCPUs (AMD EPYC), summing to 34 s.", "r²SCAN relaxation (8 atoms, 400 k-points, 7 steps): 25 s on 4 vCPUs (AMD EPYC).", "r²SCAN single point with band energies (8 atoms, 400 k-points, bands at 172 k-points): 10 s on 4 vCPUs (AMD EPYC).", "Together these used 4.6 vCPU-minutes."]}}